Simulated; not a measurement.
{"film": "amorphous In–Ga–Zn oxide (In:Ga:Zn = 1:4:1)", "defect": "one added H", "series": "Added H atoms in amorphous In–Ga–Zn oxide (In:Ga:Zn = 1:4:1), from site to site", "method": "Plane-wave PAW DFT in our DFT code, at the one k-point (¼, ¼, ¼) and at the film's own fixed lattice. r²SCAN found the structures, with the middle of a smooth cutoff at 330 eV in the searches and then at 540 eV. HSE06, DD-PBE0 and HISS are single points at those structures, at 510 eV. DD-PBE0 has 1/ε∞ = 0.294 of exact exchange, by the film's calculated ε∞, and HISS is a double range-separated hybrid. An even number of electrons was relaxed without spin, and then tested for a lower magnetic state in r²SCAN, but in the hybrids only at saddles with a narrow gap. \"HSE06, relaxed\" is no single point, but has each structure converged again in HSE06. At each charge DFT relaxed starting structures about the site, and for a full shell that stayed there a learned potential proposed more. The lowest form at the site was taken, which needn't be the lowest in the cell. Where hops were searched, it then settled, step by step, into any lower minimum that it reaches with its electrons kept, either over less than 0.2 eV or, if that minimum is no hop away, by a way no higher than its lowest hop. Values are for the settled form unless they say otherwise. H was searched throughout one sphere, of radius 3.5 Å about an O, so its forms lie at different places. At +1 it's a hydroxyl. At −1 it was searched as H⁻ on metal, and separately as a hydroxyl beside two electrons that metals trap within 4.2 Å of the H, and a level takes the lower of those in each method unless it says otherwise. That second search mostly began by drawing two metals together as the O between them made way. It had no learned potential, hops or settling, so how fast its form arises is unknown, and charge 0 wasn't started from it. A formation energy has the Fermi level at the conduction edge, counts O from ½O₂ and H from ½H₂ at rest, and has Kumagai and Oba's correction for a charge's images. A level (q/q′) is the Fermi level at which those charges tie. Levels are counted from the same method's conduction edge in the perfect cell, with its atoms at rest, so a negative one is in the gap and a positive one in the band. That edge is at Γ, from a 2×2×2 mesh. Electrons that spread over more than a quarter of the atoms are the band's, and give no value. Atoms' shares and charges, lengths and harmonic wavenumbers are r²SCAN's. A free energy adds the ideal gas and three modes for each atom that comes or goes, and no other change in the film's vibrations or edges. To see whether the glass itself had relaxed, each full shell's form was undone, with any missing O put back in the best of up to 25 holes. A form one hop away wasn't, and may include such a gain. It's the end of one of the lowest few hops, and others may end lower. In, Ga and Zn count as bonded to O within 2.65, 2.35 and 2.5 Å, and to H within 2.45, 2.2 and 2.25. A bond to O is broken or made if it passes that by 0.15 Å on both sides. Coordinates are in Å from the O, the vacant site, the H or the middle of two H.", "film's_making": "The film is modelled by 8 cubic, periodic and stoichiometric cells of 174 atoms, with no surface and no hydrogen of their own. A learned potential cooled each from a melt, at 10 K/ps from 1,900 to 700 K, at no pressure. r²SCAN relaxed the cells to zero pressure, though a cube keeps a shear stress of about 1 GPa, and aged them: it put a vacancy (neutral, and +2) or a proton at each O, or a hydride beside each metal atom, relaxed, undid that and relaxed again, and kept any form that was over 0.04 eV lower with no O–O or metal–metal bond. A wider search can still find lower ones. A sputtered or ALD film isn't made so, and its structure may differ.", "known_errors": "At 34 sites r²SCAN's search was repeated with twice the effort and another seed. Of their 60 forms, 49 kept their energy within 0.05 eV. Seven came out lower, by up to 0.4 eV (about 30% of r²SCAN's gap), and four higher, by up to 0.75. Forms in five compositions were relaxed again in cells eight times as large, in r²SCAN at the lower cutoff and with no new search. Some bare vacancies then gave their electrons to the band, and fell by 0.4 to 1.5 eV (30% of r²SCAN's gap or more), so the small cell can hold forms that a film wouldn't. They were all three neutral ones whose filled level lay within 0.3 eV of the conduction edge, three of 13 from there to 0.7, and seven of nine at +1 within 0.6, but none of 13 deeper forms. With electrons kept at the defect, 39 levels moved by 0.05 eV (root mean square; 4% of that gap), and 81 formation energies by 0.06, but 20 others, in which more than five atoms move over 0.5 Å, by 0.18 (15%). At the same structures, 16 r²SCAN levels differed in VASP by 0.04 eV, and 40 formation energies by 0.07 (root mean squares; 3 and 5% of the gap). From each method's conduction edge, 29 levels lay on average 0.57 eV higher in r²SCAN than in the RPA with G₀W₀'s edge, and 0.40 higher in HSE06 (19 and 14% of G₀W₀'s gap). DD-PBE0's and HISS's differed from the RPA's by 2 and 5% of it (root mean squares), though their gaps are 17% wider. Those tests were made before the hydroxyl was searched at −1. With about twice the starts its energy stayed within 0.05 eV at 17 of 24 sites, fell at six, by up to 0.3 eV (about 25% of r²SCAN's gap), and rose at one, by 0.4. A site then also starts from the whole cell's other minima, which lowered about one in eight, by a median of 0.3 eV and up to 1.2. Others may be missed by as much. In cells eight times as large, 20 forms with two electrons trapped beside one H were relaxed again too. Five of the nine whose filled level lay over r²SCAN's conduction edge or within 0.3 eV of it gave them to the band, but none of 11 deeper ones. With their electrons kept, their levels moved by 0.05 eV (root mean square; 3% of r²SCAN's gap). With the hydroxyl, 13 r²SCAN levels differed in VASP by 0.02 eV (2% of the gap), and 11 lay on average 0.57 eV over the RPA's, HSE06's 0.36 over, DD-PBE0's 0.04 under and HISS's 0.06 over (19, 12, 1 and 2% of G₀W₀'s gap). The correction for images puts its whole charge at the H, which by a model of two point charges lowers its level by about 0.02 eV.", "lab_check": "We found no measured thermodynamic level or formation energy of this defect in an amorphous film, so those and their trends with composition are unchecked. r²SCAN and HSE06 make H a shallow donor in crystalline ZnO, In₂O₃ and β-Ga₂O₃, as H or muonium is observed to be, while DD-PBE0 and HISS put its (+1/−1) level 0.3 eV under β-Ga₂O₃'s conduction edge. In dense amorphous InGaZnO₄ each method makes the lowest H⁺ stabler than the lowest H⁻ up to the conduction edge, in all eight cells, and in HSE06 no neutral atom was stable at any of 58 sites, as measured carriers and muons imply. A hydroxyl beside two trapped electrons, which was searched after that check, is stabler than the cell's lowest H⁺ at the edge in one of them in DD-PBE0 and HISS, and in none in r²SCAN or HSE06. With no bar set, H⁻'s filled level there (at the 50 or so sites where it stood out from the valence band) was on average 27% shallower in HSE06 than a measured state that grows with H but may be OH's, and 3 to 6% deeper in HISS and DD-PBE0. Five of hydrogen's harmonic wavenumbers in crystalline ZnO and In₂O₃ were 5.3% from measured ones in r²SCAN (root mean square, with the stretches' anharmonicity taken out), which just misses our bar of 5%. HSE06's gap of amorphous InGaZnO₄ is 21% under measured ones, and DD-PBE0's and HISS's are 8 to 9% over.", "cell": {"atoms": "In12 Ga48 Zn12 O102", "side_Å": 12.91, "film's_density_g/cm³": 5.53}, "site": "cell 1, site 95, an O that was chosen at random, apart from its cell's others", "cell's_gap_eV": {"r²SCAN": 2.08, "HSE06": 3.2, "DD-PBE0": 4.34, "HISS": 4.18, "HSE06, relaxed": 3.25}, "calculated_static_permittivity_in_the_correction": 11.9, "charges": [{"charge": "+1", "starting_structures": "64, of which 8 went to another place or bonding", "hydrogen_is": "a hydroxyl", "hydrogen": [{"nearest_O_Å": 0.987, "next_O_Å": 1.62, "between_those_O_Å": 2.61, "nearest_O's_metals": "Ga at 1.94 Å (5 O), In at 2.09 Å (5 O)", "Bader_charge_e": 0.62}], "from_the_chosen_site_Å": 2.98, "film's_change": {"furthest_move": "Zn by 1.53 Å", "move_over_0.5_Å": "2 Zn, 5 O, 1 Ga and 1 In", "bonds_broken": "2 Ga–O and 4 Zn–O", "bonds_made": "1 In–O and 3 Zn–O"}, "atoms_within_3.5_Å_xyz": "H 0.00 0.00 0.00; O 0.21 -0.82 0.51; O -0.23 1.42 -0.76; Ga 1.94 -0.54 1.34; O 1.77 1.38 1.12; Ga -1.57 2.00 0.42; In -1.32 -2.24 0.35; Ga 1.37 2.37 -0.43; Ga -0.54 1.04 -2.61; O -2.79 0.62 0.46; O 0.82 -0.15 -2.85; Ga 2.37 -0.13 -1.79; O -0.83 2.07 2.06; O 2.88 -0.96 -0.24; O -1.29 -2.47 -1.80", "H's_wavenumbers_cm⁻¹": [3231, 1242, 830], "formation_energy_eV": {"r²SCAN": -0.73, "HSE06": -0.62, "DD-PBE0": -0.16, "HISS": -0.39, "HSE06, relaxed": -0.57}, "of_which_the_images'_correction_in_r²SCAN_eV": 0.08}, {"charge": "0", "searched_without": "any start from the hydroxyl beside trapped electrons, which with one electron may be a form too, and the lowest", "starting_structures": "2, of which 2 gave electrons to the conduction band", "no_form": "r²SCAN found none here, and the hybrids weren't tried."}, {"charge": "−1", "searched_as": "H⁻ on metal", "starting_structures": "45, of which 13 went to another place or bonding and 11 gave electrons to the conduction band", "hydrogen_is": "H on metal", "hydrogen": [{"nearest_O_Å": 2.271, "its_metals": "Ga at 1.60 Å (4 O), Ga at 1.66 Å (4 O)", "Bader_charge_e": -0.47}], "from_the_chosen_site_Å": 2.63, "film's_change": {"furthest_move": "O by 1.47 Å", "move_over_0.5_Å": "2 O and 1 Zn", "bonds_broken": "3 In–O, 1 Ga–O and 3 Zn–O", "bonds_made": "2 Zn–O"}, "atoms_within_3.5_Å_xyz": "H 0.00 0.00 0.00; Ga -0.30 -1.52 -0.41; Ga -0.87 1.22 0.73; O -0.21 2.12 -0.78; O 1.25 -1.67 0.97; O -0.61 0.31 2.44; O -1.60 -1.03 -1.79; O 1.92 1.31 1.29; O -2.60 0.52 0.35; O 0.76 -1.82 -1.88; O -1.23 -2.32 1.08; Ga 0.00 -1.48 2.44; Ga 0.43 1.88 -2.47; Ga -2.87 0.25 -1.50; In 3.21 -0.31 0.64", "H's_wavenumbers_cm⁻¹": [2068, 1030, 847], "highest_filled_Kohn–Sham_level_with_over_8%_on_H,_where_near_or_over_the_valence_edge_eV": {"HSE06": -2.66, "DD-PBE0": -3.78, "HISS": -3.56, "HSE06, relaxed": -2.71}, "formation_energy_eV": {"r²SCAN": 1.63, "HSE06": 1.4, "DD-PBE0": 0.9, "HISS": 0.99, "HSE06, relaxed": 1.35}, "of_which_the_images'_correction_in_r²SCAN_eV": 0.14, "to_add_for_a_free_energy_eV": {"for its H, against 0.05 bar of H₂": {"100 °C": 0.36}}}, {"charge": "−1", "searched_as": "a hydroxyl beside two trapped electrons", "starting_structures": "95, of which 26 gave electrons to the conduction band, 8 went to another place or bonding and 2 trapped their charge elsewhere in the film", "hydrogen_is": "a hydroxyl", "hydrogen": [{"nearest_O_Å": 0.984, "next_O_Å": 1.87, "between_those_O_Å": 2.83, "nearest_O's_metals": "Ga at 1.86 Å (4 O), Zn at 1.99 Å (4 O)", "Bader_charge_e": 0.63}], "trapped_electrons": {"of_the_highest_filled_level": "In with 4 O has 27% (and gains 0.76 e), Zn with 3 O has 16% (and gains 0.29 e)", "closest_of_those_metals": "In–Zn at 2.62 Å, against 3.72 in the perfect film"}, "from_the_chosen_site_Å": 2.61, "film's_change": {"furthest_move": "Zn by 0.81 Å", "move_over_0.5_Å": "1 Zn and 2 O", "bonds_broken": "1 Zn–O", "bonds_made": "1 Ga–O"}, "atoms_within_3.5_Å_xyz": "H 0.00 0.00 0.00; O 0.23 -0.91 0.31; O -0.53 1.80 -0.06; Ga 1.78 -1.51 -0.52; Zn -1.39 -1.99 0.70; Zn -1.25 1.36 1.74; O 2.29 1.27 -0.18; O -0.31 -0.40 -2.76; Ga 1.09 2.57 0.26; In 0.43 -0.23 2.98; O -2.58 -1.13 -1.21; Ga -2.08 0.15 -2.51; O 2.43 -0.78 -2.07; O -2.95 0.59 1.31; O -1.59 -1.55 2.59; O 1.08 -3.03 -1.31", "H's_wavenumbers_cm⁻¹": [3348, 1138, 753], "trapped_electrons'_Kohn–Sham_level_eV": {"r²SCAN": -0.27, "HSE06": -0.84, "DD-PBE0": -1.8, "HISS": -1.29, "HSE06, relaxed": -1.0}, "formation_energy_eV": {"r²SCAN": 0.44, "HSE06": 0.16, "DD-PBE0": -0.31, "HISS": -0.11, "HSE06, relaxed": 0.09}, "of_which_the_images'_correction_in_r²SCAN_eV": 0.08, "to_add_for_a_free_energy_eV": {"for its H, against 0.05 bar of H₂": {"100 °C": 0.44}}, "relaxed_at_+1,_in_r²SCAN_at_the_lower_cutoff": {"over_the_form_given_at_+1_eV": 0.26, "film's_furthest_atom_from_its_first_place_Å": 0.26}}], "level_(+1/−1)_from_the_conduction_edge_eV": {"r²SCAN": 0.59, "HSE06": 0.39, "DD-PBE0": -0.07, "HISS": 0.14, "HSE06, relaxed": 0.33}, "that_level_with_each_form_at_−1_eV": {"searched as H⁻ on metal": {"r²SCAN": 1.18, "HSE06": 1.01, "DD-PBE0": 0.53, "HISS": 0.69, "HSE06, relaxed": 0.96}, "searched as a hydroxyl beside two trapped electrons": {"r²SCAN": 0.59, "HSE06": 0.39, "DD-PBE0": -0.07, "HISS": 0.14, "HSE06, relaxed": 0.33}}, "stable_charge_at_the_conduction_edge,_before_any_hop": {"r²SCAN": "+1", "HSE06": "+1", "DD-PBE0": "−1", "HISS": "+1", "HSE06, relaxed": "+1"}, "those_methods_agree_on_it": false, "notes": ["At charge +1, the film doesn't go back once the defect is undone, but in r²SCAN stays 0.14 eV over where it began.", "In the second form at −1, in r²SCAN, the highest filled level lies over the conduction edge or within 0.3 eV of it, so in a larger cell the band may take its electrons."], "note_on_the_runs": "A run of rough relaxations has up to four, with the time of all and the steps of the longest.", "run_times": ["rough r²SCAN relaxations of a search, in our DFT code, 61 runs (174 to 175 atoms): 122 to 4,413 s each on 4 vCPUs (AMD EPYC, Intel Xeon).", "relaxations with a learned potential, and not DFT, 2 runs (175 atoms): 4 to 5 s each on one shared H100.", "r²SCAN relaxation and single point, in our DFT code, 4 runs (174 to 175 atoms): 151 to 185 s each on 8 vCPUs (AMD EPYC).", "single points in HSE06, DD-PBE0, HISS, with the search for lower states, in our DFT code, 3 runs (175 atoms): 44 to 50 s each on one H100.", "HSE06 relaxation and single point, in our DFT code, 3 runs (175 atoms): 26 to 39 s each on one H100.", "r²SCAN force constants by finite differences, in our DFT code, 3 runs (175 atoms): 284 to 529 s each on 8 vCPUs (AMD EPYC, Intel Xeon).", "the molecule H₂ in each method, in our DFT code (2 atoms): 68 s on one H200.", "rough r²SCAN relaxations of a search, in our DFT code (174 atoms): 8 s on one H200.", "r²SCAN relaxation and single point, in our DFT code (174 atoms): 13 s on one H100.", "single points in HSE06, DD-PBE0, HISS, with the search for lower states, in our DFT code (174 atoms): 50 s on one H200.", "HSE06 relaxation and single point, in our DFT code (174 atoms): 20 s on one H200.", "single points in r²SCAN, HSE06, DD-PBE0, HISS, with the search for lower states, in our DFT code (174 atoms): 117 s on one H200.", "single points in HSE06, with the search for lower states, in our DFT code (174 atoms): 35 s on one H200."]}